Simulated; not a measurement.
{"material": "amorphous AlN on monolayer WSe₂", "family": "amorphous insulators on monolayer channels", "design": {"channel": "WSe2", "host": "Al", "guest": null, "share": 0.4, "nitrogen": 1}, "what": "band alignment of amorphous AlN and monolayer WSe₂, as the mean of 13 stacks", "method": "A stack is periodic, with one perfect trigonal prismatic sheet of 12 formula units between the two faces of a film of the insulator. The film was melted and quenched alone by the learned potential PET-MAD, with every mass set to 25 u, and four hydrogens on each face, which extra anions balance (two H₂O in an oxide). Restraints kept it within 21 Å, the anions apart, and each hydrogen on an anion near its face. That potential, with D3's dispersion, laid the sheet on the film and set the stack's height. Then r²SCAN+rVV10 relaxed its atoms for up to about eight steps at Γ, and r²SCAN at one other k-point lined up the sheet and the film's middle by the potentials at their atoms. The insulator's edges are medians over 6 cells of the glass alone, which PET-MAD quenched and r²SCAN relaxed. They are from PBE0 with 1/ε∞ of exact exchange, in one snapshot of PET-MAD's zero-point and 300 K vibrations. The sheet is cut from the 2H crystal, as r²SCAN+rVV10 relaxes that. Its edges are the free sheet's in HSE06, each moved as spin–orbit coupling moves r²SCAN's. The code is our DFT code, but for the crystal, the spin–orbit shifts and the glass's ε∞, which are VASP's. VASP is version 6.6.1, in our patched build r9 for the channel, and our patched build r10 for the permittivity. Stacks and cells of the glass are tested by their structures, with limits of our own, and those that fail are left out of the means. A stack fails if its film flew apart in the melt, if its film is polarised, if it holds a molecule of N₂, or if it partly crystallised. A cell of the glass fails for either of the last two reasons, and also counts as partly crystallised if neighbouring cations' bond-order vectors q₆ overlap by over 0.5 on average. One with a bond between two anions is also run in r²SCAN on 2×2×2 k-points, and fails unless it has a gap of at least 0.5 eV there. Any that fail several tests are counted under only one. The method's own check against measurements was made without these tests. A film counts as polarised if its ions' formal charges, such as −2 for O, add up to a dipole of over 15 e Å, or if its potential varies by over 1 eV with depth. That potential is r²SCAN's at the atoms, less the bulk glass's, averaged over each of six layers 3 Å deep, and without the part that the two surfaces share in the median of this design's films. PET-MAD gives forces in two ways, as the gradient of its energy and by a quicker direct prediction, which needn't agree with it. The glass alone was quenched with the gradient. The stacks, and the glasses in the method's own check against measurements, were quenched with the direct forces. The optical permittivity is from r²SCAN in VASP.", "check_against_measurements": {"summary": "This method failed its check, against 20 barriers for holes by photoemission on MoS₂ and WS₂ of one or more layers. A change of insulator was 1.31 eV off (root mean square), where 0.5 was allowed and predicting no change gives 1.28. The values were 1.0 eV off, and the worst, one each of TiO₂ and ZnO, 2.5 eV. Three changes of channel on silica were 0.95 eV off, against 0.57. Six conduction edges by internal photoemission were from 0.4 eV too low to 1.4 eV too high. These figures are from before hydrogen was tethered to the anions in the melt. The channel's gap, which the barrier for electrons subtracts, is unchecked, as are the density, the permittivity and the bonds.", "properties": {}}, "caveats": ["A stack has a gap if r²SCAN gives it over 0.3 eV at its one k-point. The others are averaged in, and the mean is unsound if they are the majority.", "By our own rule, a cell is partly crystallised if its cations' strongest Bragg peak is over half a perfect crystal's. Glassy ones have 0.15 to 0.4 of it, and some lie between.", "The hybrid's gaps of these glasses can miss those of real films by about 2 eV either way. Silica's is 9.9 eV against a measured 8.9 (Afanas'ev and Stesmans, 2000).", "The quick quench leaves defects in some films, such as molecules of water, or silicon with under four anions."], "caution": "Some of these results are doubtful; see the notes after them.", "percent_of_stacks_with_a_gap": 100.0, "channel_gap_ev": 1.763, "values": {"electron_barrier_ev": 0.901, "hole_barrier_ev": 1.041, "insulator_gap_ev": 3.704, "density_g_cm3": 2.978, "optical_permittivity": 4.407}, "standard_errors_of_sampling": {"electron_barrier_ev": 0.139, "hole_barrier_ev": 0.109, "insulator_gap_ev": 0.093, "density_g_cm3": 0.036, "optical_permittivity": 0.029}, "standard_deviation_between_stacks_ev": 0.389, "with_the_glass_edges_from": {"r2scan": {"electron_barrier_ev": 0.685, "hole_barrier_ev": 0.211}, "hse06": {"electron_barrier_ev": 0.76, "hole_barrier_ev": 0.87}, "dielectric_dependent_pbe0_at_rest": {"electron_barrier_ev": 1.033, "hole_barrier_ev": 1.13}}, "tests_of_the_structures": {"stacks": {"calculated": 16, "passed": 13, "partly_crystallised": 1, "polarised": 2}, "cells_of_the_glass": {"calculated": 6, "passed": 6}}, "estimate_for_four_sheets": {"how": "No such stack was calculated. Four free sheets' edges are placed by the potentials at their outermost sheet's atoms, in the monolayer's line-up. They are from a 6×6 k-mesh, which can widen the gap by about 0.1 eV.", "electron_barrier_ev": 1.017, "hole_barrier_ev": 1.098, "channel_gap_ev": 1.59}, "definitions": "The barrier for holes is the channel's valence edge less the insulator's, and that for electrons is the insulator's conduction edge less the channel's. By our own rule, the glass's valence edge passes over one filled level for every 20 anions, which in oxides usually puts it 0.2 to 0.7 eV under the highest, and with nitrogen can put it further. Its conduction edge passes over up to as many empty levels that are spread over fewer than ten atoms.", "notes_on_the_results": {"caveats": ["The barriers rest on the dipoles of the film's faces, which the potential and the assumed amount of hydrogen set, and the standard errors leave that out. The potential feels no long-range field, and nothing keeps a film unpolarised. So a stack's barriers are for the film's middle, between faces whose own can differ by up to 1 eV in the stacks that count. An insulator that is grown on a sheet may meet it quite differently, and its screening of the sheet's gap isn't included."]}, "run_times": ["r²SCAN and HSE06 on the channel in our DFT code, 2 runs (3 to 12 atoms): 24 to 45 s each on 16 vCPUs (AMD EPYC, Intel Xeon).", "melt and quench of the film with PET-MAD, 16 runs (181 atoms): 1,094 to 1,761 s each on 4 vCPUs (Intel Xeon).", "relaxation of the sheet on the film with PET-MAD and D3, 16 runs (217 atoms): 174 to 1,073 s each on 4 vCPUs (AMD EPYC, Intel Xeon).", "r²SCAN+rVV10 relaxation of the stack in our DFT code, 16 runs (217 atoms): 68 to 181 s each on 16 vCPUs (AMD EPYC, Intel Xeon).", "melt, quench and vibrations of the glass with PET-MAD, on its energy's gradient, 6 runs (142 atoms): 4,654 to 4,740 s each on 4 vCPUs (AMD EPYC).", "r²SCAN relaxation of the glass in our DFT code, 6 runs (142 atoms): 60 to 143 s each on 16 vCPUs (AMD EPYC, Intel Xeon).", "levels of the glass in our DFT code, once with HSE06 and twice with dielectric-dependent PBE0, 6 runs (142 atoms): 159 to 272 s each on 16 vCPUs (AMD EPYC, Intel Xeon)."]}